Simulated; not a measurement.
{"conductor": "Ni (fcc)", "space_group": "Fm-3m (225)", "shape": "a free-standing wire along [111]", "atoms_in_the_bare_cut's_repeat": "Ni14", "nominal_diameter_nm_at_PBEsol's_lattice": 0.56, "series": ["The wires of Ni (fcc) along [111]"], "about": "The ballistic conductance counts the channels that are open along the current, with the atoms at rest. It's the most that this perfect periodic structure could pass, with ideal contacts, and isn't a resistivity: a real line conducts far less once it's longer than a mean free path, and roughness can scatter its surface's states most.", "method": "Plane-wave PAW DFT in VASP, in PBEsol, r²SCAN and RPBE, at 450 eV, with the datasets Ni, about 11 Å of vacuum and no dipole correction. The structure is PBEsol's, and in r²SCAN and RPBE it's scaled evenly to that method's own bulk volume, without being relaxed again. The self-consistent run, which gives the work function, has a Gaussian smearing of 0.06 eV, and k-points that span 60 Å or more. In its fixed potential we took the bands and their slopes at 33 k-points in PBEsol, on a mesh that is 3 times as fine near the Fermi level. Our own script then continued each level linearly across its cell of that mesh, found the chemical potential at 300 K, and averaged the number of open channels over the electrons' energies. The bulk's values are calculated likewise, along the same direction. The nominal diameter and cross-section are those of a cylinder that holds the conductor's atoms at the bulk's mean volume for an atom. The excess energy is at 0 K, over as much of the bulk crystal as its atoms make. 1 fΩ m² is 10⁻¹⁵ Ω m², and one quantum is 77.5 µS.", "structure_found_by": "Of the round cuts of about this diameter through the crystal, we took the one that breaks the fewest bonds for its girth, by a count of bonds and not by DFT. It keeps PBEsol's bulk lattice along its axis, in the shortest repeat. PBEsol relaxed all its atoms, both as cut and from a shaken start with no symmetry. The shaken one ended no lower, to within 6 meV, so PBEsol then relaxed the other. Longer repeats and other packings weren't searched, so it needn't be the lowest form, and a real wire might reconstruct or break up. PBEsol's relaxation has 0.1 eV of smearing, and k-points that span 80 Å or more. With those it also tried a start with parallel moments and one with mixed signs. As in the bulk, it was relaxed with moments, and the lowest state was kept. The other methods start from its moments. Each method's final run also started from larger moments, whose state is taken, with no further relaxation, if it's over 3 meV lower. PBEsol was also searched again with its final run's settings, from parallel and mixed moments, and the lowest settled state is taken if it's over 3 meV lower, in that method alone and with no further relaxation. Another magnetic order may be lower still.", "tests": "Our sums gave free electrons' exact conductance within 1% in one, two and three dimensions, but they can miscount at a node or a small gap, usually upwards, unless the mesh there is very fine. Several metals' bulk conductances are within about 1% of those that a second code, our DFT code, gave by another method, and CoSi's and CuAl2's within 3%. A finer mesh moved most tested bulks' by at most about 1%. In six wires, of Cu, Ru, Mo, NiAl, CoSi and NbAs, a cutoff of 600 eV, 5 Å more vacuum or denser k-points in the self-consistent run moved r²SCAN's conductance by at most 1.3%, its excess energy by 0.2% and its work function by 0.09 eV (2%). Two other settings matter more. ", "lab_check": "The conductance hasn't been checked against measurements. The work functions missed our check, on 24 clean faces of ten elements, in films of 1.5 nm or more, against Derry, Kern and Worth's recommended values (as arXiv:1902.07811 quotes them). On average r²SCAN's were 0.28 eV (5.9%) off, PBEsol's 0.20 eV (4.2%) and RPBE's 0.41 eV (8.7%), mostly too low, where our mark was 5%. Their changes between faces were 38 to 43% off, against a mark of 35%, though about 89% had the right sign.", "doubts": ["Some of these results are doubtful; see the notes after them."], "results": {"PBEsol": {"ballistic_conductance_along": {"[111]": {"in_quanta_of_2e2_over_h": 2.44, "per_area_of_the_cross_section_per_fOhm_m2": 0.781, "the_bulk's_per_fOhm_m2": 1.82, "over_the_bulk's": 0.429, "quanta_with_the_chemical_potential_shifted_by_eV": {"-0.2": 3.37, "-0.1": 3.02, "+0.1": 2.11, "+0.2": 2.38}, "percent_in_the_up_spin": 37, "conductivity_over_the_bulk's_if_all_states_had_one_lifetime": 0.274}}, "density_of_states_at_the_chemical_potential_per_eV_and_atom_of_the_conductor": 2.61, "the_bulk's_density_of_states": 1.67, "work_function_eV": 4.39, "excess_energy_eV_per_atom": 1.378, "excess_energy_per_nominal_surface_J_m2": 2.96, "moments_in_the_atoms'_spheres_muB": {"least": 0.7, "most": 0.83, "sum": 10.76}}, "r²SCAN": {"lengths_scaled_by": 1.0049, "ballistic_conductance_along": {"[111]": {"in_quanta_of_2e2_over_h": 1.88, "per_area_of_the_cross_section_per_fOhm_m2": 0.597, "the_bulk's_per_fOhm_m2": 1.61, "over_the_bulk's": 0.372, "quanta_with_the_chemical_potential_shifted_by_eV": {"-0.2": 1.69, "-0.1": 1.4, "+0.1": 3.02, "+0.2": 3.05}, "percent_in_the_up_spin": 63, "conductivity_over_the_bulk's_if_all_states_had_one_lifetime": 0.336}}, "density_of_states_at_the_chemical_potential_per_eV_and_atom_of_the_conductor": 0.782, "the_bulk's_density_of_states": 1.2, "work_function_eV": 4.09, "excess_energy_eV_per_atom": 1.288, "excess_energy_per_nominal_surface_J_m2": 2.74, "moments_in_the_atoms'_spheres_muB": {"least": 0.71, "most": 0.9, "sum": 11.72}}, "RPBE": {"lengths_scaled_by": 1.026, "ballistic_conductance_along": {"[111]": {"in_quanta_of_2e2_over_h": 2.17, "per_area_of_the_cross_section_per_fOhm_m2": 0.66, "the_bulk's_per_fOhm_m2": 1.66, "over_the_bulk's": 0.398, "quanta_with_the_chemical_potential_shifted_by_eV": {"-0.2": 3.46, "-0.1": 3.09, "+0.1": 2.11, "+0.2": 2.58}, "percent_in_the_up_spin": 27, "conductivity_over_the_bulk's_if_all_states_had_one_lifetime": 0.255}}, "density_of_states_at_the_chemical_potential_per_eV_and_atom_of_the_conductor": 2.26, "the_bulk's_density_of_states": 1.73, "work_function_eV": 4.13, "excess_energy_eV_per_atom": 1.063, "excess_energy_per_nominal_surface_J_m2": 2.16, "moments_in_the_atoms'_spheres_muB": {"least": 0.71, "most": 0.84, "sum": 11.04}}}, "agreement_on_the_conductance_per_area": {"[111]": {"range_across_methods_as_percent_of_their_mean": 27, "it_is": "below the bulk's in every method"}}, "inside_the_wire": {"about": "In PBEsol. The shares of the conductance along [111] weigh each state by its projections on the atoms' spheres, which favour d orbitals.", "a_bond_joins_atoms_of_the_ideal_cut_within_A": 2.94, "percent_of_the_bulk's_bonds_lost": 43, "mean_change_in_a_bond's_length_percent": -2.9, "widest_distance_across_between_nuclei_A": 4.8, "percent_of_atoms_that_lost_a_bond": 100, "percent_of_the_conductance_on_those": 100}, "structure_in_PBEsol": {"repeat_A": [[5.9958, 0.0, 0.0]], "currents'_directions": {"[111]": [1.0, 0.0, 0.0]}, "atoms_A": [["Ni", 1.975, 4.435, 6.262], ["Ni", 4.021, 3.615, 7.681], ["Ni", 0.0, 2.939, 6.344], ["Ni", 0.0, 5.111, 7.599], ["Ni", 4.0, 3.667, 5.247], ["Ni", 1.996, 2.352, 7.524], ["Ni", 3.999, 5.698, 6.419], ["Ni", 1.996, 4.383, 8.696], ["Ni", -0.062, 5.004, 5.277], ["Ni", 0.062, 3.046, 8.666], ["Ni", 2.024, 2.381, 5.232], ["Ni", 3.972, 1.696, 6.417], ["Ni", 2.024, 6.354, 7.526], ["Ni", 3.972, 5.669, 8.711]], "their_moments_muB": [0.72, 0.72, 0.69, 0.69, 0.77, 0.77, 0.77, 0.77, 0.82, 0.82, 0.76, 0.76, 0.76, 0.76]}, "notes_on_the_results": {"doubts": ["A start with moments didn't settle or gave no result, so a lower magnetic state may be missed.", "In r²SCAN the conductance changes by over half within 0.1 eV of the chemical potential, so a small error in the levels would move it much."]}, "run_times": ["PBEsol relaxation of a bulk crystal, in VASP, 2 runs (1 atoms): 11 to 24 s each on 16 vCPUs (AMD EPYC, Intel Xeon).", "PBEsol bands of a bulk crystal, in VASP (1 atoms): 44 s on 16 vCPUs (AMD EPYC).", "r²SCAN relaxation of a bulk crystal, in VASP, 2 runs (1 atoms): 54 to 55 s each on 16 vCPUs (AMD EPYC, Intel Xeon).", "r²SCAN bands of a bulk crystal, in VASP (1 atoms): 229 s on 16 vCPUs (AMD EPYC).", "RPBE relaxation of a bulk crystal, in VASP, 2 runs (1 atoms): 16 to 18 s each on 16 vCPUs (AMD EPYC, Intel Xeon).", "RPBE bands of a bulk crystal, in VASP (1 atoms): 101 s on 16 vCPUs (AMD EPYC).", "PBEsol relaxation of a wire, in VASP, 3 runs (14 atoms): 250 to 522 s each on 32 vCPUs (AMD EPYC).", "PBEsol single point of a wire, in VASP, 5 runs (14 atoms): 183 to 4,752 s each on 32 vCPUs (AMD EPYC, Intel Xeon).", "single point or bands in VASP, with no result: 4,872 s on 32 vCPUs (AMD EPYC).", "PBEsol bands of a wire, in VASP (14 atoms): 578 s on 32 vCPUs (Intel Xeon).", "PBEsol single point of a bulk crystal, in VASP (1 atoms): 107 s on 16 vCPUs (AMD EPYC).", "r²SCAN bands of a wire, in VASP (14 atoms): 1,198 s on 32 vCPUs (AMD EPYC).", "r²SCAN single point of a wire, in VASP (14 atoms): 560 s on 32 vCPUs (AMD EPYC).", "r²SCAN single point of a bulk crystal, in VASP (1 atoms): 84 s on 16 vCPUs (Intel Xeon).", "RPBE bands of a wire, in VASP (14 atoms): 866 s on 32 vCPUs (AMD EPYC).", "RPBE single point of a wire, in VASP (14 atoms): 251 s on 32 vCPUs (AMD EPYC).", "RPBE single point of a bulk crystal, in VASP (1 atoms): 52 s on 16 vCPUs (Intel Xeon)."]}